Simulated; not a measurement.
{"formula": "TiPd2Cu", "space_group": "I4/mmm", "property": "Bader charges", "method": {"name": "r²SCAN, with Bader's analysis of the density", "program": "our DFT code", "known_error": "In our tests on over 100 crystals, our DFT code's and VASP's mean charges of an element differed by 0.01 e in the median, and by about 0.3 e at most, in perchlorates, where our DFT code's match a calculation with all the electrons."}, "notes": ["A Bader charge is not an oxidation state: in a salt it's usually smaller, and in an alloy it also counts how the atoms share the space.", "Our own script averages the atoms' charges, and gives any maximum of the density on a bond between two like atoms of a non-metal or metalloid to those atoms.", "Electrons between the atoms, as in an electride, count as an atom's unless the density has a maximum there."], "caution": "The crystal's structure or ground state is in some doubt; see the notes after the results.", "values": {"mean_charges_e": {"Ti": 1.54, "Pd": -0.72, "Cu": -0.11}, "mean_basin_volumes_Å3": {"Ti": 9.5, "Pd": 17.1, "Cu": 12.5}}, "structure": {"cell": {"a": 3.894, "c": 7.42}, "sites": [["Ti", "2a", 0, 0, 0], ["Pd", "4d", 0, 0.5, 0.25], ["Cu", "2b", 0, 0, 0.5]], "relaxed_in": "r²SCAN", "starting_structure": "a calculated one from the Alexandria database"}, "ground_state": {"method": "r²SCAN", "program": "our DFT code", "energy_above_hull_meV_per_atom": 0, "magnetic_order": "none"}, "notes_on_the_results": {"notes": ["The remaining notes are on the crystal's structure and ground state.", "Learned potentials relaxed some other structures of this formula and put them higher, and DFT didn't calculate them, so one may still be lower."]}, "run_times": {"this_property": ["Our DFT code, r²SCAN single point with Bader charges (4 atoms, 3,888 k-points): 21 s on 4 vCPUs (AMD EPYC)."]}}